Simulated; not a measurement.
{"formula": "Zr2Co4Ga3", "space_group": "Cmce", "property": "altermagnetism and spin splitting", "method": {"name": "r²SCAN", "program": "dft", "known_error": "Its classing of a given order agreed with a second analysis for all 137 antiferromagnets in our tests, so it is as sure as the calculated order and structure."}, "notes": ["The remaining notes are on the crystal's structure and ground state.", "r²SCAN puts the magnetic metals Cr, Fe and Co too low in energy beside many of their compounds, so one that has been made can seem unstable, most of all where that element is among its competing phases.", "r²SCAN can give a metal moments that are too large, or that the real one lacks, and can choose the wrong order."], "structure": {"cell": {"a": 5.016, "b": 14.369, "c": 7.115}, "sites": [["Zr", "8f", 0, 0.1045, 0.4147], ["Co", "8e", 0.25, 0.4298, 0.25], ["Co", "8f", 0, 0.1751, 0.0101], ["Ga", "4a", 0, 0, 0], ["Ga", "8e", 0.25, 0.2631, 0.25]], "relaxed_in": "r²SCAN", "starting_structure": "a calculated one from the Alexandria database"}, "values": {"is_altermagnet": false, "largest_spin_moment_within_a_sphere_μB": 1.4, "best_other_order_less_best_altermagnet_meV_per_magnetic_atom": -77}, "ground_state": {"method": "r²SCAN", "program": "dft", "energy_above_hull_meV_per_atom": 109, "magnetic_order": "antiferromagnetic"}, "notes_on_the_results": {"notes": ["In the calculated order, spins are parallel out to 2.70 Å, and opposed in all of the Co2–Co2 pairs at 3.31 Å and in all of the Co1–Co1 pairs at 4.09 Å. An element's sites are numbered as they come in the structure. The real crystal's pattern can be another.", "It isn't an altermagnet, since an inversion takes one spin's atoms to the other's, which makes the two spins' bands the same at every k-point. Of the orders that were searched, the best altermagnet lies 77 meV per Co higher. That compares the best order of each sort on the structure and k-points of the search's rougher runs, and so leaves out what each gains by relaxing."]}}